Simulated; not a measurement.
{"formula": "K4ZnP2", "space_group": "R-3m", "property": "phonon spectrum", "method": {"name": "harmonic phonons by finite displacements in r²SCAN+rVV10", "program": "The DFT code for the forces and phonopy 4.13 for the interpolation, with our own scripts for the force constants and sums", "known_error": "In our tests of r²SCAN on insulators without moments, the highest optical frequency at Γ, without any longitudinal shift, was typically 1.3% from the measured one (91 crystals) and the entropy at 298 K 1.2% (62), with nine in ten within about 6 and 4%, but one soft polar mode was 30% too low."}, "notes": ["The force constants are from frozen waves at 4 distinct wavevectors, on a superlattice that is at least 11 Å across.", "The LO–TO splitting is from Born charges and ε∞ found by perturbation theory with r²SCAN.", "The optical frequencies at Γ are without the shift of the longitudinal modes.", "The sums over the modes are given whether or not the crystal survives to each temperature, and leave out anharmonicity and thermal expansion.", "An instability between the calculated wavevectors could be missed, as could a weak one to a uniform strain.", "The Debye temperature is that of a Debye spectrum with the same mean frequency, and can lie far from the usual one, which rests on the sound waves.", "The dispersion's lines are in the reciprocal axes of the conventional cell, and run from Γ up to the wave that doubles the primitive cell. A point with * is interpolated, which is least sure for the lowest branches, and can make a real mode imaginary. At ζ = 0 the longitudinal modes have their shift for that direction.", "Wavevectors q are in the reciprocal axes of the conventional cell.", "The remaining notes are on the crystal's structure and ground state.", "The gap in r²SCAN+rVV10 is typically 20 to 30% too narrow, by our tests."], "structure": {"cell": {"a": 5.591, "c": 25.972}, "sites": [["K", "6c", 0, 0, 0.2084], ["K", "6c", 0, 0, 0.384], ["Zn", "3a", 0, 0, 0], ["P", "6c", 0, 0, 0.0844]], "relaxed_in": "r²SCAN+rVV10", "starting_structure": "a measured one from the Crystallography Open Database"}, "values": {"has_imaginary_modes": false, "highest_frequency_cm-1": 449, "optical_frequencies_at_gamma_cm-1": [52, 52, 74, 78, 100, 100, 120, 123, 123, 130, 130, 133, 158, 158, 166, 166, 354, 423], "highest_longitudinal_frequency_at_gamma_cm-1": 449, "frequencies_at_zone_boundary_cm-1": {"q = (0, 0, 3/2)": [27, 27, 35, 35, 62, 78, 100, 107, 107, 119, 119, 119, 123, 132, 132, 158, 158, 167, 167, 358, 448], "q = (1/2, 0, 1/2)": [45, 55, 58, 63, 80, 84, 90, 95, 103, 111, 116, 121, 138, 143, 144, 153, 157, 166, 179, 348, 420], "q = (0, 1/2, 1)": [52, 54, 67, 69, 72, 87, 89, 99, 101, 104, 118, 120, 134, 138, 140, 155, 161, 168, 179, 347, 426]}, "dispersion_cm-1": {"(ζ, 0, 0)": {"ζ = 0": [0, 0, 0, 52, 52, 74, 78, 100, 103, 120, 123, 123, 130, 132, 133, 158, 158, 166, 204, 354, 423], "ζ = 3/8*": [42, 55, 56, 60, 76, 87, 90, 93, 105, 106, 113, 126, 130, 138, 145, 155, 157, 166, 187, 349, 420], "ζ = 3/4*": [46, 47, 54, 63, 70, 74, 87, 101, 103, 107, 117, 120, 125, 136, 140, 157, 163, 167, 180, 349, 433], "ζ = 9/8*": [27, 36, 49, 50, 60, 73, 88, 101, 108, 111, 119, 121, 130, 133, 136, 157, 159, 167, 175, 354, 442], "ζ = 3/2": [52, 54, 67, 69, 72, 87, 89, 99, 101, 104, 118, 120, 134, 138, 140, 155, 161, 168, 179, 347, 426]}, "(ζ, ζ, 0)": {"ζ = 0": [0, 0, 0, 52, 52, 74, 78, 100, 103, 120, 123, 123, 130, 132, 133, 158, 158, 166, 204, 354, 423], "ζ = 1/6*": [33, 47, 58, 61, 71, 78, 89, 98, 100, 106, 119, 123, 130, 137, 139, 157, 158, 166, 193, 350, 421], "ζ = 1/4*": [47, 54, 59, 66, 83, 88, 89, 94, 104, 111, 120, 121, 127, 140, 143, 153, 158, 167, 181, 348, 420], "ζ = 1/3*": [50, 55, 64, 77, 79, 88, 89, 92, 109, 115, 121, 126, 127, 131, 144, 156, 157, 171, 171, 347, 422], "ζ = 1/2": [52, 54, 67, 69, 72, 87, 89, 99, 101, 104, 118, 120, 134, 138, 140, 155, 161, 168, 179, 347, 426]}, "(0, 0, ζ)": {"ζ = 0": [0, 0, 0, 52, 52, 78, 84, 100, 100, 120, 123, 123, 130, 130, 154, 158, 158, 166, 166, 354, 449], "ζ = 3/8*": [8, 8, 23, 50, 50, 78, 85, 101, 101, 120, 123, 123, 130, 130, 151, 158, 158, 166, 166, 354, 449], "ζ = 3/4*": [15, 15, 44, 46, 46, 78, 87, 103, 103, 120, 121, 121, 131, 131, 143, 158, 158, 166, 166, 356, 449], "ζ = 9/8*": [23, 23, 39, 39, 57, 78, 94, 106, 106, 119, 119, 120, 131, 131, 131, 158, 158, 166, 166, 357, 448], "ζ = 3/2": [27, 27, 35, 35, 62, 78, 100, 107, 107, 119, 119, 119, 123, 132, 132, 158, 158, 167, 167, 358, 448]}}, "density_of_states": {"bin_width_cm-1": 25, "percent_of_modes": [0, 5, 17, 15, 19, 14, 15, 4, 0, 0, 0, 0, 0, 4, 1, 0, 2, 2]}, "mean_frequency_cm-1": 136, "mean_frequency_by_element_cm-1": {"K": 103, "Zn": 145, "P": 198}, "debye_temperature_of_the_mean_frequency_K": 261, "widest_gap_cm-1": 143, "branch_groups": [{"branches": 19, "range_cm-1": [0, 204], "kinetic_energy_percent": {"K": 63, "P": 23, "Zn": 13}}, {"branches": 1, "range_cm-1": [347, 358], "kinetic_energy_percent": {"P": 99}}, {"branches": 1, "range_cm-1": [420, 449], "kinetic_energy_percent": {"P": 56, "Zn": 44}}], "zero_point_energy_meV_per_atom": 25.3, "vibrational_free_energy_meV_per_atom": {"50 K": 24, "100 K": 18, "200 K": -7, "298 K": -44, "600 K": -200, "1000 K": -466}, "vibrational_entropy_J_per_K_mol_atoms": {"50 K": 6.3, "100 K": 16.7, "200 K": 31.1, "298 K": 40.4, "600 K": 57.4, "1000 K": 70.0}, "isochoric_heat_capacity_J_per_K_mol_atoms": {"50 K": 11.0, "100 K": 18.5, "200 K": 22.6, "298 K": 23.8, "600 K": 24.6, "1000 K": 24.8}, "isochoric_specific_heat_at_298_K_J_per_g_K": 0.587, "mean_on_site_force_constant_N_per_m": {"K": 27, "Zn": 138, "P": 95}, "rms_displacement_along_one_axis_at_298_K_Å": {"K": 0.174, "Zn": 0.136, "P": 0.147}, "rms_displacement_along_one_axis_at_0_K_Å": {"K": 0.07, "Zn": 0.053, "P": 0.064}, "rms_displacement_by_axis_at_298_K_Å": {"K": {"c": 0.199, "perpendicular to c": 0.161}, "Zn": {"c": 0.132, "perpendicular to c": 0.138}, "P": {"c": 0.133, "perpendicular to c": 0.153}}}, "measured": ["The measured highest infrared-active phonon that isn't an LO mode is 415 cm⁻¹, the highest infrared-active mode, by far-infrared spectroscopy, on a powder pressed in polyethylene (Eisenmann and Somer, Zeitschrift für Naturforschung B, 1989).", "A measured frequency includes anharmonicity, which a harmonic one leaves out, and a mode that the measurement doesn't see can lie higher.", "Measured: highest zone-centre phonon 415 cm⁻¹ (powder, far-infrared absorption)."], "ground_state": {"method": "r²SCAN+rVV10", "program": "dft", "energy_above_hull_meV_per_atom": 0, "magnetic_order": "none"}, "notes_on_the_results": {"notes": ["The zone's boundary is listed only where a wave doubles the cell. The softest mode there has 65% of its kinetic energy on K and 35% on P, and moves the atoms mostly perpendicular to c."]}, "run_times": {"this_property": ["r²SCAN+rVV10 single point, 9 runs (7 atoms, 128 k-points): 10 to 33 s each on 4 vCPUs (AMD EPYC), summing to 3.7 min.", "r²SCAN+rVV10 single point, 20 runs (14 atoms, 64 k-points): 13 to 21 s each on 16 vCPUs, summing to 5.2 min.", "r²SCAN DFPT permittivity and Born charges with their ground state (7 atoms, 108 k-points, further k-points of its own for the field's response): 15 s on 16 vCPUs (AMD EPYC).", "phonopy, phonon spectrum and thermal properties from given force constants (7 atoms): 1 s on 4 vCPUs (AMD EPYC).", "phonopy, phonon density of states from given force constants (7 atoms): 2 s on 4 vCPUs (AMD EPYC).", "phonopy, phonon dispersion from given force constants (7 atoms): 1 s on 4 vCPUs (AMD EPYC).", "Together these used 1.7 vCPU-hours."]}}